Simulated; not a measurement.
{"formula": "Ti2Pd3Au2", "space_group": "C2/m", "property": "Bader charges", "method": {"name": "r²SCAN, with Bader's analysis of the density", "program": "our DFT code", "known_error": "In our tests on over 100 crystals, our DFT code's and VASP's mean charges of an element differed by 0.01 e in the median, and by about 0.3 e at most, in perchlorates, where our DFT code's match a calculation with all the electrons."}, "notes": ["Sites are numbered by element in the order of the structure's list, and are given only where an element's atoms differ by 0.05 e or more.", "A Bader charge is not an oxidation state: in a salt it's usually smaller, and in an alloy it also counts how the atoms share the space.", "Our own script averages the atoms' charges, and gives any maximum of the density on a bond between two like atoms of a non-metal or metalloid to those atoms.", "Electrons between the atoms, as in an electride, count as an atom's unless the density has a maximum there.", "The values leave out spin–orbit coupling."], "structure": {"cell": {"a": 8.827, "b": 3.969, "c": 6.464, "beta": 101.87}, "sites": [["Ti", "4i", 0.2993, 0, 0.8267], ["Pd", "2a", 0, 0, 0], ["Pd", "4i", 0.1401, 0, 0.4256], ["Au", "4i", 0.4113, 0, 0.2604]], "relaxed_in": "r²SCAN", "starting_structure": "a calculated one from the Alexandria database"}, "values": {"mean_charges_e": {"Ti": 1.58, "Pd": -0.47, "Au": -0.87}, "charges_of_unlike_sites_e": {"Pd1": -0.61, "Pd2": -0.4}, "mean_basin_volumes_Å3": {"Ti": 9.7, "Pd": 16.9, "Au": 20.4}}, "ground_state": {"method": "r²SCAN", "program": "our DFT code", "energy_above_hull_meV_per_atom": 84, "magnetic_order": "none"}, "run_times": {"this_property": ["Our DFT code, r²SCAN single point with Bader charges (7 atoms, 784 k-points): 50 s on 4 vCPUs (Intel Xeon)."]}}